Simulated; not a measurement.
{"molecule": "SiH3(NEt2)", "what": "How (diethylamino)silane ionises, takes up an electron and breaks into ions, in the gas", "formula": "C4H13NSi", "ligands": {"NEt2": "diethylamido"}, "about": "Each species is calculated as one molecule in vacuum, in its lowest form found. Molecules are chosen to fill series, and some have never been made.", "series": ["The ions of MH3(NEt2), in the gas", "The ions of Si(NEt2)X3, in the gas", "The ions of SiH3X, in the gas", "The ions of SiHₙ(NEt2), in the gas", "The ions of SiH₄₋ₙ(NEt2)ₙ, in the gas", "Ions by the loss of H from MH3(NEt2), in the gas", "Ions by the loss of X from Si(NEt2)X3, in the gas", "Ions by the loss of H from SiH3X, in the gas", "Ions by the loss of H from SiHₙ(NEt2), in the gas", "Ions by the loss of H from SiH₄₋ₙ(NEt2)ₙ, in the gas", "Ions by the loss of NEt2 from MH3(NEt2), in the gas", "Ions by the loss of NEt2 from Si(NEt2)X3, in the gas", "Ions by the loss of X from SiH3X, in the gas", "Ions by the loss of NEt2 from SiHₙ(NEt2), in the gas"], "method": {"program": "PySCF 2.15.1, with density fitting. Our own code converges most of its orbitals, by direct minimisation, moves the atoms, and does some of its sums in a faster order.", "structures": "Relaxed in ωB97X-D3(BJ) and def2-TZVP (def2-SVP on C and H past 12 atoms), with core potentials beyond Kr, and with diffuse s and p functions for an anion. Differences of its forces gave the harmonic vibrations. Hirshfeld's charges and spins rest on spherical, spin-restricted Hartree–Fock atoms in their ground configurations, with fractional fillings.", "search": "A neutral's shapes, conformers and spins were searched with the learned potential OrbMol-v2, and then with DFT. Each ion was relaxed in its likely spins, first in def2-SVP, from the neutral's structure, from forms that the potential proposed and, with up to 8 atoms, from stretched and bent ones. It's the lowest form that any start reached, even if its bonds changed. Other isomers weren't searched for, and may lie lower.", "energies": "Differences of single points on those structures, with all electrons and scalar relativity (X2C), in x2c-TZVPPall with diffuse s, p and d functions (on H, x2c-TZVPall with a diffuse s). Each electronic state is the lowest found in ωB97X-D3(BJ), and the other methods start from it. Open shells are unrestricted, and so is a singlet where that was found to lower it. The main method is ωB97M-V, whose VV10 term is added after convergence, and B2GP-PLYP is a double hybrid. Each species has the spin that is lowest in ωB97M-V, unless all three other functionals put another lower. PBE0, and r²SCAN more so, tend to spread a hole or an extra electron too widely, which makes such ions too stable. An anion counts only if it holds its electron, in ωB97M-V and at its own structure, since the energy of one that doesn't depends on the basis.", "CCSD(T)": "On BHandHLYP's determinant of the same state, in x2c-QZVPPall with diffuse s to f functions (on H, x2c-TZVPPall with diffuse s and p). The empty orbitals are cut to the natural ones with fillings over about 10⁻⁴, and MP2 adds the rest. The valence is correlated, with the outer core of groups 1 to 12 and the filled d shell of groups 13 and 14. It isn't extrapolated to a complete basis.", "shared_terms": "Every method's value includes the same spin–orbit shift, from two-component X2C with Boettger's screening, in a split-valence basis, with 30% exact and 70% non-collinear Slater exchange, whose spin part is scaled where a transition metal's spin would otherwise change. In tests that scaling itself lowered a state by up to 0.14 eV (2% of an ionisation energy), and which states had it isn't recorded. The shift can also miss much of a degenerate level's lowering, which matters most in small radicals of heavy metals. Adiabatic values and thresholds are for 0 K, with the same unscaled zero-point energies. Vertical ones have none. An affinity is positive where the anion lies below the neutral.", "neutrals_whose_search_was_refined_in_PBE0-D3(BJ)_in_dft": ["SiH3(NEt2)", "SiH2(NEt2)", "SiH3", "NEt2"]}, "checks_against_measurements": ["On 58 measured vertical ionisation energies of main-group molecules (all closed-shell, and mostly halides, hydrides and organics), ωB97M-V is off by a mean of 0.14 eV (1.3%), which passes the limit of 3% that was set beforehand, as do its trends. It had no case like this one, so this counts as unchecked.", "On 34 measured adiabatic ionisation energies of main-group molecules (mostly small hydrides, halides and alkyls, and none of Ga, In, Sn or Zn), ωB97M-V is off by a mean of 0.16 eV (1.6%), which passes the limit of 3% that was set beforehand, as do its trends. It had no case like this one, so this counts as unchecked.", "On 16 measured thresholds of dissociative ionisation (of halomethanes, three hydrides and three carbonyls), ωB97M-V is off by a mean of 0.25 eV (2.1%), which passes the limit of 3% that was set beforehand, as do its trends. It had no case like this one, so this counts as unchecked.", "Vertical affinities and the other thresholds have no check of their own."], "check_of_the_search": "120 of these molecules, of up to 25 atoms, were drawn at random and calculated again from other starts, with twice the search. Of 63 main-group ones, 59 kept their ionisation energies and adiabatic affinity within 0.05 eV (about 0.5% of an ionisation energy), and in 1 a value changed by over 0.2 eV or only one search found the ion. Of 57 with a transition metal, 54 kept their ionisation energies and adiabatic affinity within 0.05 eV (about 0.5% of an ionisation energy), and in none a value changed by over 0.2 eV or only one search found the ion.", "check_in_a_second_code": "Psi4 1.11 repeated ωB97M-V's single points for 56 small molecules drawn at random, from its own first guess and with no search for the electronic state. Of 99 adiabatic ionisation energies and affinities, 88 agree within 0.02 eV (about 0.2% of an ionisation energy, or 1% of an affinity), and 9 differ by over 0.1 eV. In 8 of those Psi4's total energies are the higher, as they would be if it stopped in a higher state. The median difference is 0.3 meV. ", "ionisation": {"vertical_ionisation_energy": {"eV": {"ωB97M-V": 8.32, "PBE0-D3(BJ)": 8.12, "r²SCAN-D4": 8.01, "B2GP-PLYP-D3(BJ)": 8.3, "CCSD(T)": 8.4}, "agreement": "They agree on its sign, and span 0.39 eV (5% of ωB97M-V's).", "of_which_eV": {"spin–orbit": 0.0}}, "adiabatic_ionisation_energy": {"eV": {"ωB97M-V": 7.85, "PBE0-D3(BJ)": 7.69, "r²SCAN-D4": 7.59, "B2GP-PLYP-D3(BJ)": 7.81, "CCSD(T)": 7.91}, "agreement": "They agree on its sign, and span 0.32 eV (4% of ωB97M-V's).", "of_which_eV": {"zero-point": -0.01, "spin–orbit": 0.0}}, "the_ion's_relaxation_from_the_neutral's_structure_in_ωB97M-V_eV": -0.45, "the_orbital_that_is_emptied_in_ωB97M-V": {"percent_on": {"N 2p": 68, "H 1s": 18, "C 2p": 10}, "rms_radius_Å": 1.7, "without_that_electron_it_is_a": "doublet"}}, "attachment": {"notes": ["At the neutral's structure, SiH3(NEt2)⁻ isn't bound in these calculations, so no vertical affinity is given.", "No form of SiH3(NEt2)⁻ was found that holds its electron and lies less than 1 eV above SiH3(NEt2), in ωB97X-D3(BJ) and without zero-point energy."]}, "breaking": {"a_threshold_is": "The least energy that an electron has to bring, for two parts at rest in their lowest forms. An ion can appear later than that, since no barrier or rate of breaking is calculated, and attachment happens only at the molecule's resonances, which aren't calculated either. A negative threshold means that the step gives out energy. To break a bond into neutrals or an ion pair, an electron usually has to excite the molecule first, which can take several eV more than the energy given. Only the breaks that are listed were calculated, and another, such as one within a ligand or the loss of H2 or HX, may need less.", "breaks": [{"parts": [{"species": "SiH2(NEt2)", "name": "(diethylamido)dihydridosilicon", "spins": {"SiH2(NEt2)": "doublet", "SiH2(NEt2)⁺": "singlet", "SiH2(NEt2)⁻": "singlet"}, "in_ωB97M-V_eV": {"adiabatic ionisation energy": 6.04, "adiabatic electron affinity": 1.18}}, {"species": "H", "name": "hydrogen atom", "spins": {"H": "doublet", "H⁺": "singlet", "H⁻": "singlet"}, "in_ωB97M-V_eV": {"adiabatic ionisation energy": 13.45, "adiabatic electron affinity": 0.76}}], "thresholds": [{"bond dissociation energy at 0 K": "SiH3(NEt2) → SiH2(NEt2) + H", "eV": {"ωB97M-V": 3.79, "PBE0-D3(BJ)": 3.55, "r²SCAN-D4": 3.55, "B2GP-PLYP-D3(BJ)": 3.68, "CCSD(T)": 3.78}, "agreement": "They agree on its sign, and span 0.24 eV (6% of ωB97M-V's).", "of_which_eV": {"zero-point": -0.26, "spin–orbit": 0.0}}, {"dissociative ionisation": "e⁻ + SiH3(NEt2) → SiH2(NEt2)⁺ + H + 2 e⁻", "eV": {"ωB97M-V": 9.83, "PBE0-D3(BJ)": 9.77, "r²SCAN-D4": 9.8, "B2GP-PLYP-D3(BJ)": 9.72, "CCSD(T)": 9.86}, "agreement": "They agree on its sign, and span 0.14 eV (1% of ωB97M-V's).", "of_which_eV": {"zero-point": -0.2, "spin–orbit": 0.0}, "dissociation_energy_of_SiH3(NEt2)⁺_into_these_in_ωB97M-V_eV": 1.98}, {"dissociative ionisation": "e⁻ + SiH3(NEt2) → SiH2(NEt2) + H⁺ + 2 e⁻", "eV": {"ωB97M-V": 17.24, "PBE0-D3(BJ)": 17.19, "r²SCAN-D4": 17.16, "B2GP-PLYP-D3(BJ)": 17.26, "CCSD(T)": 17.38}, "agreement": "They agree on its sign, and span 0.22 eV (1% of ωB97M-V's).", "of_which_eV": {"zero-point": -0.26, "spin–orbit": 0.0}, "dissociation_energy_of_SiH3(NEt2)⁺_into_these_in_ωB97M-V_eV": 9.39}, {"dissociative attachment": "e⁻ + SiH3(NEt2) → SiH2(NEt2)⁻ + H", "eV": {"ωB97M-V": 2.61, "PBE0-D3(BJ)": 2.56, "r²SCAN-D4": 2.59, "B2GP-PLYP-D3(BJ)": 2.7, "CCSD(T)": 2.65}, "agreement": "They agree on its sign, and span 0.14 eV (5% of ωB97M-V's).", "of_which_eV": {"zero-point": -0.33, "spin–orbit": 0.0}}, {"dissociative attachment": "e⁻ + SiH3(NEt2) → SiH2(NEt2) + H⁻", "eV": {"ωB97M-V": 3.03, "PBE0-D3(BJ)": 2.97, "r²SCAN-D4": 2.88, "B2GP-PLYP-D3(BJ)": 3.17, "CCSD(T)": 3.06}, "agreement": "They agree on its sign, and span 0.29 eV (10% of ωB97M-V's).", "of_which_eV": {"zero-point": -0.26, "spin–orbit": 0.0}}, {"ion pair": "e⁻ + SiH3(NEt2) → SiH2(NEt2)⁺ + H⁻ + e⁻", "eV": {"ωB97M-V": 9.07, "PBE0-D3(BJ)": 9.19, "r²SCAN-D4": 9.12, "B2GP-PLYP-D3(BJ)": 9.21, "CCSD(T)": 9.14}, "agreement": "They agree on its sign, and span 0.14 eV (2% of ωB97M-V's).", "of_which_eV": {"zero-point": -0.2, "spin–orbit": 0.0}}]}, {"parts": [{"species": "SiH3", "name": "silyl radical", "spins": {"SiH3": "doublet", "SiH3⁺": "singlet", "SiH3⁻": "singlet"}, "in_ωB97M-V_eV": {"adiabatic ionisation energy": 7.97, "adiabatic electron affinity": 1.45}}, {"species": "NEt2", "name": "diethylaminyl radical", "spins": {"NEt2": "doublet", "NEt2⁺": "singlet", "NEt2⁻": "singlet"}, "in_ωB97M-V_eV": {"adiabatic ionisation energy, to NEt2⁺ (rearranged)": 5.09, "adiabatic electron affinity": 0.66}, "notes": ["NEt2⁺ has 1 stretched or broken C–H bond (1.97 Å) and 1 new N–H contact at a bonding distance (1.02 Å).", "In the search's def2-SVP, the lowest form with the neutral's bonds is a triplet 3.6 eV higher, which may not be a minimum."]}], "thresholds": [{"bond dissociation energy at 0 K": "SiH3(NEt2) → SiH3 + NEt2", "eV": {"ωB97M-V": 3.78, "PBE0-D3(BJ)": 3.54, "r²SCAN-D4": 3.38, "B2GP-PLYP-D3(BJ)": 3.75, "CCSD(T)": 3.79}, "agreement": "They agree on its sign, and span 0.41 eV (11% of ωB97M-V's).", "of_which_eV": {"zero-point": -0.24, "spin–orbit": 0.0}}, {"dissociative ionisation": "e⁻ + SiH3(NEt2) → SiH3⁺ + NEt2 + 2 e⁻", "eV": {"ωB97M-V": 11.75, "PBE0-D3(BJ)": 11.77, "r²SCAN-D4": 11.72, "B2GP-PLYP-D3(BJ)": 11.76, "CCSD(T)": 11.88}, "agreement": "They agree on its sign, and span 0.16 eV (1% of ωB97M-V's).", "of_which_eV": {"zero-point": -0.22, "spin–orbit": 0.0}, "dissociation_energy_of_SiH3(NEt2)⁺_into_these_in_ωB97M-V_eV": 3.9}, {"dissociative ionisation": "e⁻ + SiH3(NEt2) → SiH3 + NEt2⁺ (rearranged) + 2 e⁻", "eV": {"ωB97M-V": 8.87, "PBE0-D3(BJ)": 8.71, "r²SCAN-D4": 8.64, "B2GP-PLYP-D3(BJ)": 8.81, "CCSD(T)": 8.9}, "agreement": "They agree on its sign, and span 0.26 eV (3% of ωB97M-V's).", "of_which_eV": {"zero-point": -0.12, "spin–orbit": 0.0}, "dissociation_energy_of_SiH3(NEt2)⁺_into_these_in_ωB97M-V_eV": 1.02}, {"dissociative attachment": "e⁻ + SiH3(NEt2) → SiH3⁻ + NEt2", "eV": {"ωB97M-V": 2.33, "PBE0-D3(BJ)": 2.23, "r²SCAN-D4": 2.11, "B2GP-PLYP-D3(BJ)": 2.5, "CCSD(T)": 2.41}, "agreement": "They agree on its sign, and span 0.39 eV (17% of ωB97M-V's).", "of_which_eV": {"zero-point": -0.29, "spin–orbit": 0.0}}, {"dissociative attachment": "e⁻ + SiH3(NEt2) → SiH3 + NEt2⁻", "eV": {"ωB97M-V": 3.12, "PBE0-D3(BJ)": 2.96, "r²SCAN-D4": 2.78, "B2GP-PLYP-D3(BJ)": 3.08, "CCSD(T)": 3.05}, "agreement": "They agree on its sign, and span 0.34 eV (11% of ωB97M-V's).", "of_which_eV": {"zero-point": -0.32, "spin–orbit": 0.0}}, {"ion pair": "e⁻ + SiH3(NEt2) → SiH3⁻ + NEt2⁺ (rearranged) + e⁻", "eV": {"ωB97M-V": 7.43, "PBE0-D3(BJ)": 7.4, "r²SCAN-D4": 7.37, "B2GP-PLYP-D3(BJ)": 7.57, "CCSD(T)": 7.53}, "agreement": "They agree on its sign, and span 0.20 eV (3% of ωB97M-V's).", "of_which_eV": {"zero-point": -0.17, "spin–orbit": 0.0}}]}], "notes": ["In ωB97M-V the lowest dissociative ionisation here is e⁻ + SiH3(NEt2) → SiH3 + NEt2⁺ (rearranged) + 2 e⁻, at 8.87 eV. It's the lowest in the other methods too.", "Of the thresholds given, the lowest whose ion keeps its own bonds is e⁻ + SiH3(NEt2) → SiH2(NEt2)⁺ + H + 2 e⁻, at 9.83 eV.", "In ωB97M-V the lowest dissociative attachment here is e⁻ + SiH3(NEt2) → SiH3⁻ + NEt2, at 2.33 eV. It's the lowest in the other methods too."]}, "structures": [{"species": "SiH3(NEt2)", "spin": "singlet", "in_ωB97X-D3(BJ)": {"parts": [{"part": "Si", "count": 1, "Hirshfeld_charge_e": 0.33}, {"part": "H", "count": 2, "distances_Å": {"Si–H": 1.487}, "Hirshfeld_charge_e": -0.08}, {"part": "H", "count": 1, "distances_Å": {"Si–H": 1.497}, "Hirshfeld_charge_e": -0.1}, {"part": "NEt2", "count": 1, "distances_Å": {"Si–N": 1.717}, "Hirshfeld_charge_e": -0.07}], "angles_degrees": {"H–Si–H": [107, 111], "H–Si–N": [108, 109, 115]}, "zero_point_energy_eV": 4.508, "atoms_Å": "Si 0.000 0.000 0.000; H 1.125 -0.484 -0.843; H -1.267 -0.687 -0.366; H -0.188 1.452 -0.309; C 1.996 1.174 2.785; C 1.724 -0.183 2.133; N 0.362 -0.359 1.639; C -0.708 -0.334 2.632; C -0.602 -1.449 3.670; H 1.385 1.321 3.690; H 1.770 1.996 2.087; H 3.054 1.256 3.083; H 2.408 -0.321 1.280; H 1.968 -0.992 2.845; H -0.757 0.645 3.148; H -1.664 -0.439 2.093; H -1.482 -1.438 4.332; H -0.548 -2.432 3.177; H 0.289 -1.336 4.307"}}, {"species": "SiH3(NEt2)⁺", "spin": "doublet", "⟨S²⟩_in_ωB97M-V": 0.75, "starts_relaxed": {"by the learned potential": 28, "by DFT": 3}, "in_ωB97X-D3(BJ)": {"parts": [{"part": "Si", "count": 1, "Hirshfeld_charge_e": 0.46, "Hirshfeld_spin": 0.04}, {"part": "H", "count": 3, "distances_Å": {"Si–H": 1.477}, "Hirshfeld_charge_e": -0.03, "Hirshfeld_spin": 0.03}, {"part": "NEt2", "count": 1, "distances_Å": {"Si–N": 1.828}, "Hirshfeld_charge_e": 0.63, "Hirshfeld_spin": 0.92}], "angles_degrees": {"H–Si–H": [113, 114, 115], "H–Si–N": [104, 105]}, "zero_point_energy_eV": 4.493, "atoms_Å": "Si 0.000 0.000 0.000; H -0.573 -0.282 -1.332; H 0.747 1.271 0.056; H 0.674 -1.148 0.631; C -1.783 2.549 2.012; C -2.186 1.572 0.892; N -1.469 0.321 1.040; C -1.972 -0.669 1.971; C -2.617 -1.828 1.189; H -0.709 2.779 1.967; H -2.346 3.483 1.872; H -2.024 2.143 3.005; H -3.266 1.356 0.942; H -1.949 2.001 -0.094; H -1.119 -1.047 2.559; H -2.698 -0.196 2.647; H -2.994 -2.565 1.912; H -3.459 -1.472 0.578; H -1.887 -2.333 0.538"}}], "run_times": ["ωB97X-D3(BJ) relaxations of a neutral species, with its vibrations, and its single points in four functionals and with spin–orbit coupling, and its ions at that structure, its Hartree–Fock orbitals and its dipole in small fields, in PySCF, 2 runs (18 to 19 atoms): 516 to 867 s each on 8 vCPUs (AMD EPYC).", "CCSD(T) in a quadruple-zeta basis, in PySCF, 9 runs (18 to 19 atoms): 268 to 1,788 s each on 16 vCPUs (AMD EPYC, Intel Xeon).", "search over the ions' shapes, conformers and spins, with the learned potential OrbMol-v2, 4 runs (4 to 19 atoms): 14 to 168 s each on 4 vCPUs (AMD EPYC).", "ωB97X-D3(BJ) relaxations of a cation, with its vibrations, and its single points in four functionals and with spin–orbit coupling, in PySCF, 2 runs (18 to 19 atoms): 433 to 825 s each on 8 vCPUs (AMD EPYC).", "ωB97X-D3(BJ) relaxations of an anion, in PySCF (19 atoms): 301 s on 8 vCPUs (AMD EPYC).", "ωB97X-D3(BJ) relaxations of an anion, with its vibrations, and its single points in four functionals and with spin–orbit coupling, in PySCF (18 atoms): 762 s on 8 vCPUs (AMD EPYC).", "ωB97X-D3(BJ) relaxations of a neutral species, with its vibrations, and its single points in four functionals and with spin–orbit coupling, and its ions at that structure, its Hartree–Fock orbitals and its dipole in small fields, in PySCF, 3 runs (1 to 15 atoms): 6 to 705 s each on 4 vCPUs (AMD EPYC, Intel Xeon).", "CCSD(T) in a quadruple-zeta basis, in PySCF, 6 runs (1 to 4 atoms): 4 to 25 s each on 4 vCPUs (AMD EPYC).", "ωB97X-D3(BJ) relaxations of a cation, with its vibrations, and its single points in four functionals and with spin–orbit coupling, in PySCF, 3 runs (1 to 15 atoms): 4 to 371 s each on 4 vCPUs (AMD EPYC).", "ωB97X-D3(BJ) relaxations of an anion, with its vibrations, and its single points in four functionals and with spin–orbit coupling, in PySCF, 3 runs (1 to 15 atoms): 4 to 432 s each on 4 vCPUs (AMD EPYC).", "CCSD(T) in a quadruple-zeta basis, in PySCF, 6 runs (15 atoms): 184 to 854 s each on 8 vCPUs (AMD EPYC, Intel Xeon)."]}